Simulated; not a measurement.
{"formula": "SrCoRhGe2", "space_group": "I-4m2", "property": "relaxed structure and formation energy", "method": {"name": "r²SCAN", "program": "dft", "known_error": "On magnetic metals in our tests, it missed measured formation enthalpies by 0.08 eV per atom and volumes by 2% on average. Its competing phases and elements may have used any of our builds. Put on one zero, their energies agreed within 0.13 meV per atom in nine of ten, but about one magnetic run in fifty ended in another state."}, "notes": ["A learned potential took the relaxation's first steps, and DFT finished it. No distortion of lower symmetry was looked for, except any that an order of spins or orbitals brings, so the crystal may be unstable against one.", "The hull is built from a list of measured and predicted phases of these elements, in the same method. Most of those were relaxed by a learned potential and then loosely by DFT, which in a few left the potential's cell as it was.", "In our tests the cohesive energies of 22 transition metals missed by 0.4 eV per atom on average, and a compound carries its elements' errors in proportion.", "The states at the Fermi level are averaged over about 0.1 eV.", "Our list of phases has no other structure of this formula, so none was compared.", "r²SCAN puts the magnetic metals Cr, Fe and Co too low in energy beside many of their compounds, so one that has been made can seem unstable, most of all where that element is among its competing phases. In our tests, the formation energies of CoSb, Co₂P, Zr₂Co, HfCo₂, FeGe, FeSi and Cr₃Si lay about 0.1 to 0.2 eV per atom above measured ones, but those of Pt's alloys with Cr or Fe (CrPt₃, FePt, FePt₃ and Fe₃Pt) lay about as far below."], "caution": "Some of these results are doubtful; see the notes after them.", "values": {"formation_energy_eV_per_atom": -0.576, "energy_above_hull_meV_per_atom": 30, "cohesive_energy_eV_per_atom": 4.52, "band_gap_eV": 0.0, "states_at_fermi_level_per_eV_per_atom": 0.29, "unenhanced_sommerfeld_coefficient_mJ_per_K2_per_mol_of_atoms": 0.68, "density_g_per_cm3": 7.14, "volume_Å3_per_atom": 18.36, "magnetic_order": "antiferromagnetic", "kind_of_order_is_decided_in_this_method": true, "net_moment_μB_per_formula_unit": 0.0, "dimensions_of_bonding": 3, "is_polar": false, "nearest_neighbours_Å": {"Co–Ge": 2.4, "Rh–Ge": 2.4, "Sr–Ge": 3.26}, "neighbours": {"Sr": "8 Ge at 3.26 Å, 4 Co at 3.41 Å and 4 Rh at 3.41 Å", "Co": "4 Ge at 2.40 Å, 4 Rh at 2.90 Å and 4 Sr at 3.41 Å", "Rh": "4 Ge at 2.40 Å, 4 Co at 2.90 Å and 4 Sr at 3.41 Å", "Ge": "2 Co at 2.40 Å, 2 Rh at 2.40 Å, 1 Ge at 2.97 Å and 4 Sr at 3.26 Å"}, "lowest_mixture_of_other_formulas": [{"formula": "SrCo2Ge2", "space_group": "I4/mmm", "share_of_atoms": 0.5, "formation_energy_eV_per_atom": -0.362, "structure_is_from": "the Materials Project"}, {"formula": "SrRh2Ge2", "space_group": "I4/mmm", "share_of_atoms": 0.5, "formation_energy_eV_per_atom": -0.85, "structure_is_from": "the Materials Project"}], "energy_above_that_mixture_meV_per_atom": 30}, "structure": {"cell": {"a": 4.107, "c": 10.884}, "sites": [["Sr", "2a", 0, 0, 0], ["Co", "2c", 0, 0.5, 0.25], ["Rh", "2d", 0, 0.5, 0.75], ["Ge", "4e", 0, 0, 0.3637]], "relaxed_in": "r²SCAN", "before_relaxation": {"source": "a calculated one from the Open Quantum Materials Database", "space_group": "I-4m2", "cell": {"a": 4.145, "c": 10.807}, "sites": [["Sr", "2a", 0, 0, 0], ["Co", "2c", 0, 0.5, 0.25], ["Rh", "2d", 0, 0.5, 0.75], ["Ge", "4e", 0, 0, 0.3663]]}}, "notes_on_the_results": {"notes": ["The formation energy is relative to fcc Sr (ferromagnetic in r²SCAN, unlike the real metal; the moments lower that metal by about 8 meV per Sr atom), ferromagnetic fcc Co (lower in r²SCAN than its usual form), fcc Rh and diamond Ge.", "Only some starts reach its moments, and DFT often gives such a metal moments that the real one lacks, so this one's may not be real.", "Its electrons could fill whole bands, but these overlap the next by at least 1.38 eV."]}, "run_times": {"relaxation_and_ground_state": ["The learned potential PET-OMat, first guess at the structure, which DFT may not use (5 atoms): 11 s on 4 vCPUs (AMD EPYC).", "r²SCAN single point, 12 runs: from 7 s (5 atoms, 392 k-points, light settings) to 40 s (10 atoms, 200 k-points, spin-polarised, light settings) on 4 vCPUs (AMD EPYC), summing to 3.0 min.", "r²SCAN single point, 2 runs (10 atoms, spin-polarised): 20 s (288 k-points, light settings) and 37 s (576 k-points) on 16 vCPUs (AMD EPYC).", "r²SCAN relaxation, 4 runs (5 atoms, 400 k-points, spin-polarised): from 25 s (5 steps) to 29 s (6 steps) on 4 vCPUs (AMD EPYC), summing to 1.8 min.", "r²SCAN relaxation, 2 runs (5 steps): 11 s (5 atoms, 1,152 k-points) and 34 s (10 atoms, 240 k-points, spin-polarised) on 16 vCPUs (AMD EPYC).", "r²SCAN single point with band energies (10 atoms, 576 k-points, bands at 314 k-points, spin-polarised): 76 s on 16 vCPUs (AMD EPYC).", "Together these used 67 vCPU-minutes."]}}